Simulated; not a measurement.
{"formula": "ZrGeO4", "space_group": "I4_1/a", "property": "the elastic constants, and the bulk, shear and Young's moduli, in a hybrid", "method": {"name": "small strains in a hybrid, starting from the crystal as relaxed in r²SCAN0", "program": "dft", "run_in": "r²SCAN0", "as_run": ["The DFT code strained the relaxed crystal in r²SCAN0. Its stresses are corrected for a coarse k-mesh by runs of r²SCAN."], "in_general": "The crystal is strained slightly along each independent direction, in the hybrid that relaxed it and its own magnetic order. Each cell's atoms are relaxed on a coarse k-mesh, and r²SCAN's change of stress on a fine one corrects for that, except in a magnetic or correlated insulator, or where a strain nearly closes r²SCAN's gap. The moduli are Hill's means at 0 K. The DFT code relaxes the crystal and each strained cell's atoms, and gives the stresses. Our own scripts combine them and fit the constants."}, "notes": ["The DFT code strained the relaxed crystal in r²SCAN0. Its stresses are corrected for a coarse k-mesh by runs of r²SCAN."], "values": {"bulk_modulus_in_GPa": 246, "shear_modulus_in_GPa": 108, "Young's_modulus_in_GPa": 283}, "structure": {"origin_choice": 2, "cell": {"a": 4.842, "c": 10.512}, "sites": [["Zr", "4a", 0, 0.25, 0.125], ["Ge", "4b", 0, 0.25, 0.625], ["O", "16f", 0.1708, 0.0162, 0.2934]], "relaxed_in": "r²SCAN0", "starting_structure": "a measured one from the Crystallography Open Database"}, "notes_on_the_results": {"notes": ["Elastic constants in GPa (atoms relaxed under strains of about 1%, x along a and y in the plane of a and b): C₁₁ = 454, C₁₂ = 193, C₁₃ = 151, C₃₃ = 349, C₄₄ = 89.3, C₆₆ = 120, C₁₆ = 24.0.", "A polycrystal, by Hill's mean: bulk modulus 246 GPa, shear modulus 108 GPa, Young's modulus 283 GPa, Poisson's ratio 0.31.", "Held at the hybrid's lattice and not its own, and with its atoms relaxed, r²SCAN gives a bulk modulus of 249 GPa and a shear modulus of 102 GPa."]}, "run_times": {"this_calculation": ["r²SCAN relaxation in a fixed cell for the elastic constants (12 atoms, 144 k-points, 3 steps): 28 s on 4 vCPUs (Intel Xeon).", "r²SCAN relaxation in a fixed cell for the elastic constants, 4 runs (12 atoms, 144 k-points): from 10 s to 25 s (both of those: 5 steps) on 16 vCPUs (Intel Xeon), summing to 66 s.", "r²SCAN0 relaxation in a fixed cell for the elastic constants, 4 runs (12 atoms, 32 k-points): from 14 s to 56 s (both of those: 4 steps) on 16 vCPUs, summing to 2.4 min.", "r²SCAN single point for the elastic constants, 8 runs (12 atoms): from 9 s (32 k-points) to 20 s (144 k-points) on 4 vCPUs (Intel Xeon), summing to 1.8 min.", "Together these used 65 vCPU-minutes."]}}